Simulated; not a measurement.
{"formula": "Fe6Si", "space_group": "R-3m", "property": "surface energy and work function", "of": {"face": "(0 0 0 1)", "termination": "half a plane of Si, with Fe at 0.83 Å beneath it as cut"}, "method": {"name": "r²SCAN on a slab", "program": "dft", "known_error": "In our r²SCAN tests on four faces of Fe and Ni, work functions were 0.25 to 1.0 eV too low, and Fe's mean surface energy matched measurement; other magnets' are untested."}, "notes": ["The slab was started in the crystal's magnetic order, and no other was tried at the face.", "The surface stress is rough: in our test on one face of a metal, it went from 0.8 to 1.9 N/m with the mesh and the thickness.", "The moments are sizes, for each element's outermost atoms, however deep those lie. Each is within a sphere whose radius is about 0.4 of its atom's shortest bond, so a change in that bond at the face changes the value by that alone.", "The cut leaves half of one plane on each side, and a face that ends in a whole plane can have very different values.", "The cut breaks 49.9 Fe–Si (2.47 to 2.82 Å) and 35.6 Fe–Fe (2.43 to 2.86 Å) bonds per nm², for the two new faces together.", "The slab is bare and stoichiometric. A learned potential (PET-OMat) chose its cut and starting positions, from which r²SCAN relaxed it. A reconstruction may have been missed, and no other thickness was tried.", "The remaining notes are on the crystal's structure and ground state.", "r²SCAN puts the magnetic metals Cr, Fe and Co too low in energy beside many of their compounds, so one that has been made can seem unstable, most of all where that element is among its competing phases.", "r²SCAN can give a metal moments that are too large, or that the real one lacks, and can choose the wrong order."], "values": {"surface_energy_J_per_m2": 2.36, "work_function_eV": 4.58, "tensile_surface_stress_averaged_over_directions_N_per_m": 1.7, "outer_atoms_move_out_from_slab_middle_A": {"Si": -0.26}, "moment_within_spheres_of_topmost_atoms_μB": {"Fe": 2.91}, "their_moment_within_spheres_in_the_crystal_μB": {"Fe": 2.44}}, "structure": {"cell": {"a": 4.026, "c": 17.177}, "sites": [["Fe", "6c", 0, 0, 0.1437], ["Fe", "6c", 0, 0, 0.285], ["Fe", "6c", 0, 0, 0.4267], ["Si", "3a", 0, 0, 0]], "relaxed_in": "r²SCAN", "starting_structure": "a guess, made by putting other elements into another crystal's structure, and relaxing or resizing it with learned potentials", "slab": {"atoms": 28, "thickness_A": 11.5, "surface_cell": {"a": 4.03, "b": 6.97, "gamma": 90.0}}}, "ground_state": {"method": "r²SCAN", "program": "dft", "energy_above_hull_meV_per_atom": 3, "magnetic_order": "ferromagnetic"}, "notes_on_the_results": {"notes": ["Another cut of this face gives 2.45 J/m², as the mean of its two sides.", "Another cut of this face gives 2.37 J/m², as the mean of its two sides."]}, "run_times": {"this_property": ["The learned potential PET-OMat, first guess at the structure, which DFT may not use (7 atoms): 9 s on 4 vCPUs (Intel Xeon).", "The learned potential PET-OMat, screening and relaxations of candidate slabs, 3 runs (at most 96 atoms): from 29 s (1 face) to 1.9 min (16 faces) on 16 vCPUs, summing to 3.0 min.", "r²SCAN relaxation in a fixed cell, 7 runs (spin-polarised, cell with vacuum): from 20 s (14 atoms, 81 k-points, 5 steps) to 6.5 min (56 atoms, 30 k-points, 5 steps) on 16 vCPUs, summing to 17 min.", "r²SCAN single point, 13 runs (spin-polarised): from 16 s (14 atoms, 196 k-points, cell with vacuum) to 6.3 min (56 atoms, 63 k-points, cell with vacuum) on 16 vCPUs, summing to 25 min.", "Together these used 12 vCPU-hours.", "These runs were for 7 cuts of its faces together."]}}